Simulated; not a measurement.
{"formula": "Ba5In4Te4S7", "space_group": "Imm2", "property": "electronic permittivity and Born charges", "method": {"name": "HSE06 perturbation theory, with the ions held, on the structure from r²SCAN+rVV10", "program": "dft", "known_error": "In our tests of HSE06 on 19 crystals without moments, the electronic permittivity was typically 2% from the measured one, and at worst 35% too low."}, "notes": ["Those differ slightly, which adds to the error of any difference between the runs, and can by itself fail a check.", "The indices and the reflectance, at normal incidence, hold well below the gap and above the vibrations, and the polarisability is by Clausius and Mossotti's relation. A single permittivity is a mean over directions, and the single index and the reflectance follow from the mean electronic permittivity. The principal indices are listed lowest first, and the birefringence is their spread.", "Tensors have x along a and y in the plane of a and b, and a Born tensor is that of the atom at its site's listed position, with a row for each direction of the field. An element's sites are numbered in the structure's order.", "The structure's stability wasn't tested in HSE06.", "The values leave out spin–orbit coupling.", "The remaining notes are on the crystal's structure and ground state.", "The gap in r²SCAN+rVV10 is typically 20 to 30% too narrow, by our tests."], "caution": "Some of these results are doubtful; see the notes after them.", "values": {"electronic_permittivity": 5.71, "refractive_index": 2.39, "principal_refractive_indices": [2.309, 2.349, 2.504], "birefringence": 0.195, "reflectance_below_the_gap": 0.168, "electronic_polarisability_Å3_per_formula_unit": 92.1, "electronic_permittivity_tensor": [[6.27, 0, 0], [0, 5.52, 0], [0, 0, 5.33]], "born_charges_e": [{"site": "Ba1", "mean": 2.83, "tensor": [[2.87, 0, 0], [0, 2.73, 0], [0, 0, 2.9]]}, {"site": "Ba2", "mean": 2.64, "tensor": [[2.75, 0, 0], [0, 2.62, -0.1], [0, -0.43, 2.56]]}, {"site": "Ba3", "mean": 2.77, "tensor": [[2.87, 0, 0], [0, 2.59, -0.13], [0, 0.18, 2.86]]}, {"site": "In1", "mean": 2.6, "tensor": [[3.02, 0, 0], [0, 2.47, -0.12], [0, -0.06, 2.32]]}, {"site": "In2", "mean": 2.73, "tensor": [[3.05, 0, 0], [0, 2.81, 0.47], [0, 0.17, 2.32]]}, {"site": "Te1", "mean": -1.87, "tensor": [[-2.32, 0, 0], [0, -1.65, 0], [0, 0.11, -1.64]]}, {"site": "Te2", "mean": -2.1, "tensor": [[-3.11, 0, 0], [0, -1.94, -0.11], [0, -0.12, -1.25]]}, {"site": "S1", "mean": -2.4, "tensor": [[-1.65, 0, 0], [0, -3.55, 0], [0, 0, -2.01]]}, {"site": "S2", "mean": -2.25, "tensor": [[-2.18, 0, 0], [0, -2.03, 0.07], [0, -0.15, -2.55]]}, {"site": "S3", "mean": -2.39, "tensor": [[-2.43, 0, 0], [0, -2.2, 0.11], [0, 0.16, -2.55]]}, {"site": "S4", "mean": -2.35, "tensor": [[-2.26, 0, 0], [0, -2.26, 0.43], [0, 0.23, -2.52]]}]}, "structure": {"cell": {"a": 4.391, "b": 39.104, "c": 7.361}, "sites": [["Ba", "2a", 0, 0, 0], ["Ba", "4d", 0, 0.1134, 0.1506], ["Ba", "4d", 0, 0.1846, 0.6505], ["In", "4d", 0, 0.302, 0.6298], ["In", "4d", 0, 0.4458, 0.0092], ["Te", "4d", 0, 0.0893, 0.6524], ["Te", "4d", 0, 0.2407, 0.0633], ["S", "2b", 0, 0.5, 0.1831], ["S", "4d", 0, 0.3418, 0.8835], ["S", "4d", 0, 0.3474, 0.3977], ["S", "4d", 0, 0.4476, 0.6744]], "relaxed_in": "r²SCAN+rVV10", "starting_structure": "a measured one from the Crystallography Open Database"}, "ground_state": {"method": "r²SCAN+rVV10", "program": "dft", "energy_above_hull_meV_per_atom": 1, "magnetic_order": "none"}, "notes_on_the_results": {"notes": ["The field's k-mesh was a little too coarse. So HSE06's response is corrected by two thirds of the change that r²SCAN shows from that mesh to a converged one, since HSE06's electronic permittivity changed by about that share in our tests. Uncorrected, the mean electronic permittivity is 5.61."]}, "run_times": {"this_property": ["HSE06 single point (20 atoms, 15 k-points): 44 s on 16 vCPUs (AMD EPYC).", "HSE06 DFPT permittivity and Born charges with their ground state (20 atoms, 15 k-points): 26 min on 32 vCPUs (AMD EPYC).", "r²SCAN DFPT permittivity and Born charges with their ground state (20 atoms, 15 k-points): 2.5 min on 16 vCPUs (AMD EPYC).", "r²SCAN DFPT permittivity and Born charges with their ground state (20 atoms, 40 k-points, 360-point k-mesh for the density and further k-points of its own for the field's response): 5.7 min on 16 vCPUs (Intel Xeon).", "Together these used 16 vCPU-hours."]}}